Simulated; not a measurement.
{"material": "amorphous SiO₂/largely crystalline HfO₂ with an oxide layer of 75% Al and 25% Eu", "family": "dipole layers between amorphous silica and largely crystalline hafnia", "design": {"dopant": "Eu", "codopant": "Al", "share": 75}, "added_cations_1e14_per_cm2": {"Al": 5.44, "Eu": 1.81}, "method": "Learned potentials made this structure. NEP89 quenched the two films, and PET-MAD relaxed them, and then, with every mass set to 25 u, melted the middle of the stack at 5000 K, held it at 3200 K for 4.5 ps, cooled it to 1400 K in 9 ps and then to 100 K, and relaxed it. r²SCAN in VASP at 420 eV (PAW, Γ point, dipole correction) then relaxed it for up to 12 steps, towards 0.12 eV/Å. Atoms tagged 0 stayed where the potentials put them, and those tagged 2 moved as one body. A threshold shift is the vacuum step of a blank, which is the same stack with a layer of HfO₂, less this stack's. The learned potential is poor for open 4f shells, so it melted Y in place of Eu, and only the DFT relaxation tells the two apart. There Eu is trivalent, with its 4f electrons held in the core, so their levels are left out of the gap. Our DFT code has no PAW file of Eu, Gd or Yb with 4f in the core, so VASP calculated these cells. The undoped ones are our DFT code's.", "check_against_measurements": "This method missed its check: for six elements, differences between mean shifts were 0.32 V off, where 0.25 was allowed and predicting no change gives 0.44. That supports a large change's direction, and not its size. The other quantities are unchecked. Measured with Al alone, in other stacks: +40 mV for each 10¹⁴/cm² (Suarez-Segovia et al., IEEE Electron Device Letters), and +0.12 V for 0.56 nm of its oxide (Zheng et al., IEEE Transactions on Electron Devices, 2022). No measured shift was compared for Eu.", "limits": "There is no silicon channel, gate metal or fixed charge, and the layer was put at the interface by hand. The potentials have no explicit long-range electrostatics. PET-MAD's energies favour large dipoles more than r²SCAN's do, so it probably exaggerates differences between layers. The slab's free faces can set its gap. The melt's height is fixed by an assumed volume for each oxide, which the added thickness mostly repeats.", "note": "This is one small glass. Its step scatters from glass to glass by 0.6 to 1.2 V, depending on the layer, so only the mean of many is a prediction. A state's shares are of its weight inside VASP's PAW spheres, and another division would give other shares.", "zero_of_the_shifts": "The blank only adds HfO₂ to HfO₂, which should shift nothing, yet its vacuum step lies 0.26 ± 0.05 V from that of the stack with no layer, for an unknown cause. So the zero of these shifts is unsure by about that much, and those from the blank were mostly more negative than the measured ones.", "threshold_shift_of_all_cells_V": {"mean": 0.061, "standard_error": 0.088, "cells": 125, "mean_from_the_stack_with_no_layer": 0.329}, "r2SCAN": {"vacuum_step_hafnia_less_silica_eV": -0.301, "slab_gap_eV": 4.063, "highest_filled_state_shares": {"O": 0.87, "Si": 0.0, "Hf": 0.13, "Al": 0.0, "Eu": 0.0}, "lowest_empty_state_shares": {"O": 0.31, "Si": 0.08, "Hf": 0.48, "Al": 0.03, "Eu": 0.09}, "threshold_shift_V": -1.489, "largest_force_left_eV_per_angstrom": 0.445, "dopants": {"Al": {"effective_coordination_number": 4.32, "oxygen_bond_angstrom": 1.819, "share_of_its_oxygens_on_Si": 0.36, "share_of_its_oxygens_on_Hf": 0.59}, "Eu": {"effective_coordination_number": 4.96, "oxygen_bond_angstrom": 2.307, "share_of_its_oxygens_on_Si": 0.8, "share_of_its_oxygens_on_Hf": 0.3}}, "Si_O_Si_bridges": 42, "oxygens_on_one_Si": 13, "O_O_bonds": 0}, "structure_from_the_learned_potentials": {"cell_angstrom": [10.5, 10.5, 29.0], "elements": "O O Si O Si O Si O O O O Si O Si O O Si O O O O O O Si O O O O Si O O O Si Si Si O O Si O O Si O Si O O Si Si O O Si O Si Si O Si Si O O O O O O O O O O O Si O O Si Si Hf O O Hf O Hf Hf O O O O O O Hf O Hf O O O O O Hf Hf O Hf Hf O O Hf Hf O O Hf Hf Hf O O Hf O Hf O O O O O O Hf Hf O O O Hf O Hf O O O O O O O O O O O O Hf O O O Hf Hf Al Eu O O O Eu O O O O Al O Al Al Al O Al O O O", "tags": "11100011000100101010111111001111011110100100110001010000101110011011010122222211221222221121222212211121121121211122221212121121112111112112112111111111111111111111", "positions_angstrom": [[6.585, 2.757, 10.525], [2.935, 5.317, 10.184], [1.545, 5.914, 10.765], [10.055, 2.446, 9.158], [4.059, 4.326, 6.208], [10.076, 6.903, 7.999], [5.313, 7.956, 11.739], [7.739, 1.75, 12.571], [9.13, 8.247, 6.121], [6.52, 6.773, 7.962], [8.006, 0.011, 6.053], [3.199, 10.295, 12.084], [5.602, 4.932, 6.142], [1.937, 6.441, 5.9], [1.232, 7.279, 9.928], [5.473, 0.71, 6.79], [8.092, 5.093, 12.259], [7.048, 4.171, 8.194], [7.782, 6.639, 12.383], [9.766, 10.467, 7.906], [8.964, 0.524, 10.467], [5.516, 7.854, 10.102], [3.549, 0.547, 10.69], [3.151, 1.712, 9.64], [5.422, 5.063, 9.837], [8.078, 4.789, 10.635], [3.003, 5.303, 5.362], [2.064, 6.485, 7.525], [9.166, 1.272, 11.887], [8.31, 7.783, 15.466], [4.139, 2.967, 9.712], [6.721, 4.238, 12.726], [3.913, 1.186, 6.634], [8.094, 8.042, 11.634], [6.808, 4.205, 9.781], [5.143, 2.369, 12.892], [1.624, 6.424, 12.259], [9.46, 9.825, 6.416], [9.192, 4.64, 13.283], [7.665, 1.368, 8.247], [1.809, 9.397, 6.157], [8.078, 7.887, 9.997], [6.841, 5.403, 7.139], [6.835, 9.361, 8.166], [6.697, 8.803, 12.13], [0.389, 3.072, 10.39], [6.793, 7.977, 9.021], [0.389, 10.054, 5.632], [3.007, 0.001, 5.924], [4.811, 1.323, 14.389], [3.948, 2.685, 5.915], [3.978, 4.516, 9.284], [1.074, 7.456, 8.36], [0.328, 6.162, 5.595], [9.141, 1.09, 8.922], [9.542, 6.713, 6.473], [8.991, 2.344, 15.034], [3.537, 4.511, 7.688], [1.784, 2.312, 10.229], [5.283, 5.592, 15.888], [0.491, 4.676, 10.481], [3.166, 1.264, 8.08], [1.465, 8.93, 7.72], [10.172, 2.505, 11.736], [3.938, 8.829, 12.01], [2.218, 7.992, 5.395], [9.524, 8.543, 12.05], [6.483, 2.702, 12.132], [8.254, 5.712, 6.359], [9.537, 0.35, 13.185], [6.946, 0.243, 7.296], [1.77, 4.925, 15.62], [9.866, 8.844, 23.201], [2.862, 2.347, 21.632], [8.111, 4.751, 23.628], [8.114, 0.937, 22.113], [9.86, 2.349, 21.629], [4.613, 0.937, 22.116], [6.505, 7.297, 16.17], [1.762, 8.372, 17.861], [2.862, 7.595, 21.616], [1.114, 9.989, 23.633], [8.171, 6.452, 19.928], [8.117, 9.993, 23.634], [9.864, 5.068, 21.813], [6.364, 8.846, 23.205], [6.362, 10.322, 21.824], [1.115, 6.182, 22.096], [1.662, 9.86, 12.305], [8.16, 9.028, 19.751], [4.61, 9.992, 23.638], [4.213, 0.612, 15.867], [9.869, 7.595, 21.613], [2.864, 3.6, 23.214], [6.363, 3.604, 23.209], [8.111, 2.307, 23.585], [3.024, 2.041, 16.747], [9.862, 3.601, 23.211], [9.865, 10.322, 21.817], [6.326, 0.838, 17.863], [4.862, 9.925, 17.399], [9.984, 8.447, 16.161], [4.615, 2.305, 23.589], [7.744, 3.647, 19.147], [6.481, 7.669, 19.517], [1.114, 0.936, 22.111], [8.577, 5.193, 18.21], [1.025, 6.608, 19.828], [1.113, 7.546, 23.572], [10.054, 8.159, 19.657], [1.114, 4.745, 23.629], [4.549, 5.195, 17.835], [0.642, 8.617, 14.51], [3.003, 0.369, 18.027], [6.364, 5.068, 21.808], [8.116, 7.553, 23.567], [6.359, 2.348, 21.629], [2.865, 5.065, 21.815], [2.92, 7.795, 19.554], [8.114, 6.186, 22.094], [2.909, 6.2, 18.211], [4.615, 4.749, 23.63], [9.84, 7.066, 17.862], [2.863, 8.844, 23.204], [4.638, 8.779, 19.093], [8.139, 10.452, 18.278], [1.109, 2.302, 23.586], [4.746, 6.348, 19.904], [8.052, 1.171, 19.938], [4.761, 3.295, 18.267], [6.366, 7.598, 21.615], [8.477, 4.925, 16.239], [4.156, 2.749, 15.037], [2.729, 4.149, 16.736], [0.756, 1.264, 19.585], [4.872, 6.723, 12.747], [4.617, 7.552, 23.567], [10.291, 4.289, 18.649], [6.108, 2.221, 19.442], [2.863, 10.32, 21.82], [9.048, 10.411, 15.776], [4.781, 1.039, 20.084], [4.614, 6.184, 22.094], [9.726, 2.566, 19.49], [1.377, 10.304, 18.669], [4.764, 4.647, 13.998], [1.085, 6.298, 16.181], [3.776, 0.427, 13.439], [9.226, 1.676, 17.743], [2.684, 7.5, 13.641], [6.471, 6.256, 17.958], [6.844, 8.803, 17.644], [4.93, 8.451, 15.976], [6.382, 0.853, 14.606], [8.118, 0.894, 14.451], [10.108, 9.663, 18.008], [10.008, 1.461, 16.207], [1.163, 6.557, 17.926], [0.133, 9.413, 13.016], [0.593, 3.959, 15.173], [9.37, 4.111, 14.946], [2.801, 5.445, 14.449], [1.283, 9.203, 20.094], [1.229, 1.441, 16.292]]}, "structure_after_r2SCAN": {"cell_angstrom": [10.5, 10.5, 29.0], "elements": "O O Si O Si O Si O O O O Si O Si O O Si O O O O O O Si O O O O Si O O O Si Si Si O O Si O O Si O Si O O Si Si O O Si O Si Si O Si Si O O O O O O O O O O O Si O O Si Si Hf O O Hf O Hf Hf O O O O O O Hf O Hf O O O O O Hf Hf O Hf Hf O O Hf Hf O O Hf Hf Hf O O Hf O Hf O O O O O O Hf Hf O O O Hf O Hf O O O O O O O O O O O O Hf O O O Hf Hf Al Eu O O O Eu O O O O Al O Al Al Al O Al O O O", "tags": "11100011000100101010111111001111011110100100110001010000101110011011010122222211221222221121222212211121121121211122221212121121112111112112112111111111111111111111", "positions_angstrom": [[6.738, 2.748, 10.461], [2.993, 5.35, 10.178], [1.607, 5.931, 10.791], [10.055, 2.446, 9.158], [4.059, 4.326, 6.208], [10.076, 6.903, 7.999], [5.293, 7.938, 11.722], [7.855, 1.573, 12.466], [9.13, 8.247, 6.121], [6.52, 6.773, 7.962], [8.006, 0.011, 6.053], [3.226, 10.278, 11.962], [5.602, 4.932, 6.142], [1.937, 6.441, 5.9], [1.243, 7.269, 9.925], [5.473, 0.71, 6.79], [8.284, 5.084, 12.152], [7.048, 4.171, 8.194], [7.788, 6.575, 12.381], [9.766, 10.467, 7.906], [9.055, 0.445, 10.422], [5.5, 7.88, 10.08], [3.693, 0.5, 10.576], [3.22, 1.706, 9.628], [5.472, 5.056, 9.882], [8.174, 4.842, 10.532], [3.003, 5.303, 5.362], [2.064, 6.485, 7.525], [9.318, 1.168, 11.84], [8.62, 7.893, 15.113], [4.202, 2.972, 9.7], [7.036, 4.096, 12.695], [3.913, 1.186, 6.634], [8.095, 7.993, 11.641], [6.867, 4.222, 9.771], [5.318, 2.31, 12.778], [1.693, 6.478, 12.273], [9.46, 9.825, 6.416], [9.518, 4.716, 13.063], [7.665, 1.368, 8.247], [1.809, 9.397, 6.157], [8.068, 7.86, 10.0], [6.841, 5.403, 7.139], [6.835, 9.361, 8.166], [6.704, 8.746, 12.137], [0.454, 3.057, 10.367], [6.793, 7.977, 9.021], [0.389, 10.054, 5.632], [3.007, 0.001, 5.924], [4.941, 1.231, 14.228], [3.948, 2.685, 5.915], [4.023, 4.527, 9.288], [1.074, 7.456, 8.36], [0.328, 6.162, 5.595], [9.141, 1.09, 8.922], [9.542, 6.713, 6.473], [9.026, 2.346, 14.743], [3.537, 4.511, 7.688], [1.843, 2.291, 10.198], [5.451, 5.7, 15.626], [0.581, 4.66, 10.491], [3.166, 1.264, 8.08], [1.465, 8.93, 7.72], [10.254, 2.455, 11.709], [3.934, 8.802, 12.03], [2.218, 7.992, 5.395], [9.552, 8.443, 12.02], [6.685, 2.606, 12.055], [8.254, 5.712, 6.359], [9.701, 0.246, 13.113], [6.946, 0.243, 7.296], [1.881, 4.535, 15.41], [10.216, 8.959, 22.725], [3.212, 2.462, 21.157], [8.461, 4.866, 23.152], [8.464, 1.052, 21.637], [10.21, 2.464, 21.154], [4.963, 1.052, 21.64], [6.819, 7.354, 15.761], [1.875, 8.234, 17.227], [3.212, 7.709, 21.14], [1.464, 10.104, 23.157], [8.527, 6.587, 19.493], [8.467, 10.108, 23.158], [10.214, 5.182, 21.338], [6.714, 8.96, 22.729], [6.712, 10.436, 21.348], [1.465, 6.297, 21.62], [1.642, 10.038, 11.986], [8.452, 9.153, 19.29], [4.96, 10.107, 23.163], [4.302, 0.474, 15.634], [10.219, 7.71, 21.138], [3.214, 3.715, 22.738], [6.713, 3.718, 22.733], [8.462, 2.422, 23.109], [3.383, 1.97, 16.706], [10.212, 3.716, 22.736], [10.215, 10.436, 21.342], [6.642, 0.949, 17.433], [5.241, 9.922, 17.035], [10.257, 8.588, 15.916], [4.965, 2.42, 23.114], [8.094, 3.8, 18.796], [6.833, 7.804, 19.088], [1.464, 1.051, 21.636], [8.828, 5.334, 17.811], [1.326, 6.729, 19.402], [1.464, 7.661, 23.096], [10.321, 8.257, 19.202], [1.464, 4.86, 23.154], [4.924, 5.349, 17.652], [0.918, 8.647, 14.303], [3.366, 0.25, 17.859], [6.714, 5.183, 21.332], [8.466, 7.667, 23.091], [6.709, 2.462, 21.153], [3.216, 5.18, 21.34], [3.06, 8.019, 19.013], [8.464, 6.3, 21.618], [3.199, 6.236, 17.831], [4.965, 4.864, 23.154], [10.075, 7.117, 17.437], [3.213, 8.958, 22.728], [4.963, 8.721, 18.66], [8.469, 10.619, 17.814], [1.459, 2.417, 23.11], [5.213, 6.315, 19.466], [8.421, 1.314, 19.491], [5.095, 3.419, 17.947], [6.716, 7.713, 21.139], [8.568, 5.016, 15.85], [4.458, 2.656, 15.003], [2.745, 3.879, 16.602], [1.1, 1.469, 19.217], [4.93, 6.662, 12.69], [4.967, 7.666, 23.091], [10.613, 4.508, 18.18], [6.479, 2.32, 19.023], [3.214, 10.434, 21.344], [9.24, 10.505, 15.653], [5.148, 1.133, 19.621], [4.964, 6.299, 21.619], [10.066, 2.767, 19.076], [1.57, 10.593, 18.162], [4.948, 4.538, 13.832], [1.339, 6.023, 15.776], [3.786, 0.518, 13.267], [9.555, 1.885, 17.367], [2.765, 7.225, 13.934], [6.857, 6.381, 17.548], [7.155, 8.911, 17.205], [5.211, 8.446, 15.629], [6.495, 0.678, 14.451], [8.238, 0.817, 14.338], [10.399, 9.785, 17.702], [10.399, 1.788, 15.848], [1.391, 6.421, 17.53], [0.296, 9.324, 12.799], [0.6, 3.524, 15.186], [9.441, 4.079, 14.677], [2.824, 4.906, 14.143], [1.581, 9.328, 19.512], [1.511, 1.205, 16.398]]}, "run_times": ["melt and quench of 2 cells with the learned potential PET-MAD, 64 runs (164 atoms): 3,118 to 6,490 s each on 4 vCPUs (AMD EPYC).", "r²SCAN relaxation in VASP, 128 runs (164 atoms): 824 to 10,440 s each on 16 vCPUs (AMD EPYC, Intel Xeon).", "HSE06 single point in VASP, 4 runs (164 atoms): 1,146 to 2,116 s each on 16 vCPUs (AMD EPYC)."]}